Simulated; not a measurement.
{"formula": "LaRhS3", "space_group": "Pnma", "property": "Bader charges", "method": {"name": "r²SCAN, with Bader's analysis of the density", "program": "our DFT code", "known_error": "In our tests on over 100 crystals, our DFT code's and VASP's mean charges of an element differed by 0.01 e in the median, and by about 0.3 e at most, in perchlorates, where our DFT code's match a calculation with all the electrons."}, "notes": ["Sites are numbered by element in the order of the structure's list, and are given only where an element's atoms differ by 0.05 e or more.", "A Bader charge is not an oxidation state: in a salt it's usually smaller, and in an alloy it also counts how the atoms share the space.", "Our own script averages the atoms' charges, and gives any maximum of the density on a bond between two like atoms of a non-metal or metalloid to those atoms."], "values": {"mean_charges_e": {"La": 1.91, "Rh": 0.58, "S": -0.83}, "charges_of_unlike_sites_e": {"S1": -0.6, "S2": -1.06, "S3": -0.83}, "mean_basin_volumes_Å3": {"La": 19.6, "Rh": 14.3, "S": 21.3}}, "structure": {"cell": {"a": 7.827, "b": 3.829, "c": 13.073}, "sites": [["La", "4c", 0.0987, 0.25, 0.1708], ["Rh", "4c", 0.3307, 0.25, 0.9498], ["S", "4c", -0.002, 0.25, 0.4006], ["S", "4c", 0.1849, 0.25, 0.7879], ["S", "4c", 0.3395, 0.25, 0.5013]], "relaxed_in": "r²SCAN", "starting_structure": "a calculated one from the Alexandria database"}, "ground_state": {"method": "r²SCAN", "program": "our DFT code", "energy_above_hull_meV_per_atom": 8, "magnetic_order": "none"}, "notes_on_the_results": {"notes": ["The remaining notes are on the crystal's structure and ground state.", "At its size, the gap in r²SCAN is typically 20 to 40% too narrow, by our tests, and can be under half the real one."]}, "run_times": {"this_property": ["Our DFT code, r²SCAN single point with Bader charges (20 atoms, 120 k-points): 39 s on 4 vCPUs (AMD EPYC)."]}}